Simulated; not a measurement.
{"formula": "Sc6RhTe2", "space_group": "P-62m", "property": "phonon-limited electrical resistivity", "method": {"name": "An attempt at harmonic phonons and their coupling to the electrons by linear response in r²SCAN, without spin–orbit coupling", "program": "dft", "known_error": "In our tests, several metals that have been made had an imaginary phonon in PBEsol, and of the 48 that didn't, three had one in r²SCAN."}, "notes": ["The run wasn't on the structure given, but on the one to which it relaxes again in r²SCAN without moments."], "caution": "The crystal's structure or ground state is in some doubt; see the notes after the results.", "structure": {"cell": {"a": 7.769, "c": 3.795}, "sites": [["Sc", "3f", 0.391, 0, 0], ["Sc", "3g", 0.7591, 0, 0.5], ["Rh", "1a", 0, 0, 0], ["Te", "2d", "1/3", "2/3", 0.5]], "relaxed_in": "r²SCAN", "starting_structure": "a measured one from the Crystallography Open Database"}, "values": {"resistivity_300K_microohm_cm": null}, "ground_state": {"method": "r²SCAN", "program": "dft", "energy_above_hull_meV_per_atom": 0, "magnetic_order": "ferromagnetic", "kind_of_order_is_decided_in_this_method": false}, "notes_on_the_results": {"notes": ["No value is given. The ground state has moments, which a run in PBEsol didn't keep, and this calculation is of the crystal without them.", "In r²SCAN it has an imaginary harmonic phonon, of 4.3i meV at q = (0.5, 0, 0) in the reciprocal axes of the cell that is given. The crystal may distort, or be held by its atoms' own motion, or the functional may be wrong. A mode this small can also come from too few k-points. In that phonon, Rh has 58% of the atoms' mean square displacement and Sc 37%. That displacement is 100% in the plane of a and b. Of the mean square motion between Rh and its nearest neighbours (Sc), 12% is along the bonds and the rest across them. The run stops at the first phonon past about 2.5i meV, so any that it hadn't reached may be more strongly imaginary.", "The remaining notes are on the crystal's structure and ground state.", "The magnetic order is undecided, since the lowest states are too close to rank with confidence. DFT often gives a metal weak moments that the real one lacks, so this one's may not be real."]}, "run_times": {"this_property": ["r²SCAN single point, 2 runs (9 atoms): 10 s (54 k-points) and 27 s (637 k-points) on 4 vCPUs (AMD EPYC).", "r²SCAN relaxation (9 atoms, 250 k-points, 3 steps): 22 s on 4 vCPUs (AMD EPYC).", "r²SCAN DFPT electron–phonon coupling with its ground state, Boltzmann resistivity and Eliashberg equations, stopped early after an imaginary phonon (9 atoms, 324 k-points, 12-point q-mesh): 38 min on 60 vCPUs (Intel Xeon).", "Together these used 38 vCPU-hours."]}}